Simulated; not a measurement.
{"formula": "Li4Ga3Si3O12Cl", "space_group": "P-43n", "property": "elastic stiffness", "method": {"name": "r²SCAN, from the stresses under strains of about 1% with the atoms relaxed, at 0 K", "program": "dft", "known_error": "In our tests of r²SCAN on semiconductors and insulators without moments, the bulk modulus was typically 6% from the measured one (167 crystals), and the shear modulus 4%, mostly too high (57)."}, "notes": ["The constants are the independent ones, in Voigt's notation.", "The first three moduli are a polycrystal's, as Hill's means of Reuss's and Voigt's bounds, and they give the sound speeds and the Debye temperature. The hydrostatic bulk modulus is a single crystal's, in the limit of zero pressure. The minimum conductivity is Cahill's estimate of what vibrations alone would carry in the same solid fully disordered, at high temperature, and isn't the crystal's.", "An elastically stable crystal can still have unstable vibrations.", "The remaining notes are on the crystal's structure and ground state.", "The gap in r²SCAN is typically 20 to 30% too narrow, by our tests."], "values": {"bulk_modulus_GPa": 58.6, "shear_modulus_GPa": 31.5, "young_modulus_GPa": 80.2, "poisson_ratio": 0.27, "elastically_stable": true, "elastic_constants_GPa": {"C11": 87.6, "C12": 44.1, "C44": 40.4}, "density_g_per_cm3": 2.97, "hydrostatic_bulk_modulus_GPa": 58.6, "bulk_modulus_bounds_GPa": [58.6, 58.6], "shear_modulus_bounds_GPa": [30.1, 32.9], "universal_anisotropy_index": 0.47, "bulk_over_shear_modulus": 1.86, "young_moduli_along_x_y_z_GPa": [58.1, 58.1, 58.1], "linear_compressibilities_along_x_y_z_per_TPa": [5.69, 5.69, 5.69], "longitudinal_sound_speed_km_per_s": 5.82, "transverse_sound_speed_km_per_s": 3.26, "mean_sound_speed_km_per_s": 3.62, "debye_temperature_K": 455, "minimum_lattice_thermal_conductivity_W_per_m_K": 1.2}, "structure": {"cell": {"a": 8.495}, "sites": [["Li", "8e", 0.171, 0.171, 0.171], ["Ga", "6c", 0.25, 0.5, 0], ["Si", "6d", 0.25, 0, 0.5], ["O", "24i", 0.0998, 0.3739, 0.6453], ["Cl", "2a", 0, 0, 0]], "relaxed_in": "r²SCAN", "starting_structure": "a calculated one from the Materials Project"}, "ground_state": {"method": "r²SCAN", "program": "dft", "energy_above_hull_meV_per_atom": 5, "magnetic_order": "none"}, "run_times": {"this_property": ["r²SCAN relaxation in a fixed cell for the elastic constants, 3 runs (46 atoms, 32 k-points): from 15 s (2 steps) to 60 s (5 steps) on 16 vCPUs (AMD EPYC), summing to 2.0 min."]}}